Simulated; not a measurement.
{"material": "amorphous Hf₄₂Nb₃₅La₁₈Si₅ oxide", "nominal_atomic_percent": {"Hf": 13.61, "La": 5.83, "Nb": 11.35, "O": 67.59, "Si": 1.62}, "how_its_cells_were_made": "The learned potential PET-MAD-S 1.6 cooled 6 melts of about 101 atoms (starting temperature 4300 to 4500 K) at 94 to 99 K/ps, with its pressure corrected to DFT's, to 45% of their starting temperature, and then to 300 K in a few ps. VASP, in r²SCAN+rVV10 without spin, then relaxed each glass's atoms and volume at 0 K. Springs kept the hot anions from pairing. So fast a quench leaves more disorder than a real glass has, and the composition may really crystallise or unmix.", "cells": 6, "density": {"method": "The volume that VASP's r²SCAN+rVV10 gave after the learned potential's quench.", "known_error": "It was 4% from the measured density (root mean square) in 45 oxide glasses and dense films.", "g_per_cm3": 6.6}, "thermal_conductivity": {"method": "Calculated by the harmonic theory of Allen and Feldman, in r²SCAN+rVV10 without spin, by our plane-wave PAW DFT code. That relaxed each cell's atoms again at its volume, to 0.003 eV/Å, and found its force constants by perturbation theory, at 500 eV and Γ. They were interpolated to 4×4×4 wavevectors, with the long-ranged forces of the Born charges. A mode's diffusivity sums its couplings to the others by the heat flux, and we gave that sum's delta function a Gaussian's standard deviation of 1 to 1.1 meV, which is four spacings of the lower half of the modes. The modes have Bose–Einstein statistics, and the structure is frozen at every temperature. Anharmonicity, the long free paths of sound waves, any electrons' heat and a film's interfaces are left out.", "known_error": "It usually reads low, and it failed its check on films. For about 55 bulk oxide glasses at room temperature, it gave a median 0.8 of the measured value, and 0.65 to 1.1 for eight in ten. About a quarter of those were measured as diffusivities, which we multiplied by our own heat capacities. For 19 oxide and nitride films the median was 0.8 too, but that range was 0.5 to 1.6, and it predicted the changes between one laboratory's films no better than assuming none. In–Zn and In–Ga–Zn oxides read 0.45 to 0.75, and no oxide of Hf or Zr could be checked. Other temperatures are nearly unchecked, and the cold values can be much lower still, as Si₃N₄'s was at 100 K.", "numerical_tests": "In tests on three to fourteen oxide cells each, other k-points, a higher cutoff or HSE06 moved the value at 300 K by under 2%. Twice the atoms moved Al₂O₃'s by 2%, and SiO₂'s by −1 ± 8%. VASP's force constants, with our own sum, agreed within 3% in two cells.", "cautions": ["Some of these results are doubtful; see the notes after them."], "at_300_k_w_per_m_k": 0.749, "its_standard_error_over_the_cells": 0.01, "by_cell_at_300_k_w_per_m_k": {"1": 0.739, "2": 0.714, "3": 0.787, "4": 0.724, "5": 0.765, "6": 0.767}, "thermal_diffusivity_at_300_k_mm2_per_s": 0.327, "by_temperature_w_per_m_k": {"100 K": 0.389, "150 K": 0.524, "200 K": 0.623, "250 K": 0.696, "300 K": 0.749, "400 K": 0.817, "500 K": 0.856, "600 K": 0.88}, "notes_on_the_results": {"cautions": ["In cells 2, 3 and 5, some interpolated modes away from Γ are imaginary, and are left out."]}}, "minimum_thermal_conductivity": {"method": "Cahill and Pohl's formula, for comparison, with the speeds of sound from Voigt's averages of VASP's r²SCAN+rVV10 elastic constants. For those a learned potential proposed how the ions follow a strain.", "known_error": "For about 75 oxides and nitrides, the value at 300 K was a median 1.0 times the measured one, and 0.7 to 1.6 for eight in ten. Such cells' Young's moduli average about a fifth under the measured ones, so the speeds are probably a tenth low.", "longitudinal_and_transverse_speeds_km_per_s": [4.61, 2.38], "at_300_k_w_per_m_k": 0.83, "at_high_temperature_w_per_m_k": 0.91}, "thermodynamics": {"method": "Our harmonic sums over the same r²SCAN+rVV10 modes of our DFT code, at constant volume.", "known_error": "They weren't checked against measurements. They leave out anharmonicity, expansion, the glass transition and the configurational entropy.", "heat_capacity_j_per_g_k": {"100 K": 0.151, "150 K": 0.222, "200 K": 0.276, "250 K": 0.317, "300 K": 0.347, "400 K": 0.386, "500 K": 0.409, "600 K": 0.423}, "vibrational_entropy_at_300_k_j_per_k_and_mole_of_atoms": 20.7, "zero_point_energy_mev_per_atom": 68.7}, "vibrations": {"method": "Our sums over the same harmonic r²SCAN+rVV10 modes and Allen–Feldman diffusivities of our DFT code, with the cells pooled. A participation ratio is 1 where all atoms share a mode's energy equally.", "known_error": "They weren't checked against measurements. In four cells of various glasses, VASP's wavenumbers agreed within about 5 cm⁻¹ (root mean square). So small a cell describes the lowest band poorly, and overstates a localised mode's participation ratio.", "columns": ["per cent of the modes", "their mean diffusivity in mm²/s", "per cent of the conductivity at 300 K", "their mean participation ratio at Γ", "per cent of the infrared intensity at Γ, by the Born charges of every cell"], "by_wavenumber_per_cm": {"0 to 100": [10.7, 0.548, 23.6, 0.23, 1.1], "100 to 200": [19.0, 0.35, 25.9, 0.34, 6.7], "200 to 300": [16.6, 0.273, 16.3, 0.39, 14.0], "300 to 400": [13.7, 0.272, 12.0, 0.35, 17.9], "400 to 500": [12.2, 0.25, 8.6, 0.29, 17.6], "500 to 600": [9.6, 0.264, 6.0, 0.23, 15.9], "600 to 700": [7.0, 0.309, 4.2, 0.24, 12.9], "700 to 800": [5.0, 0.32, 2.5, 0.22, 6.0], "800 to 900": [4.1, 0.148, 0.7, 0.11, 4.7], "900 to 1000": [1.7, 0.1, 0.2, 0.05, 2.4], "1000 to 1100": [0.3, 0.119, 0.0, 0.03, 0.8], "1100 to 1200": [0.1, 0.033, 0.0, 0.02, 0.2]}}, "dielectric_response": {"method": "Perturbation theory in r²SCAN+rVV10 by our DFT code, on a shifted 2×2×2 mesh, with the ions' part from the harmonic modes at Γ. One soft mode can dominate that part in a cell, so these are medians over every cell.", "known_error": "These weren't themselves checked against measurements. In 356 oxide cells both constants were a median 2% above those of a method in VASP, whose static constant erred by about 25% against measured oxides. That one was 1.6 to 1.8 times too high for five of nine films with much La or Zr, and only 0.4 to 0.6 of the four highest measured constants, those of Nb₂O₅, SrTa₂O₆, LaLuO₃ and a bismuth borate.", "electronic_dielectric_constant": 4.29, "static_dielectric_constant": 21.1, "mean_born_charges_e": {"Hf": 5.11, "La": 4.42, "Nb": 5.54, "O": -2.43, "Si": 3.6}}, "run_times": ["r²SCAN+rVV10 relaxation, perturbation theory with a field and Allen–Feldman sums in our DFT code, 6 runs (99 to 102 atoms): 719 to 810 s each on 16 vCPUs (AMD EPYC)."]}